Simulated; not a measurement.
{"formula": "TiNiSn", "space_group": "F-43m", "property": "a structure, formation energy and energy above competing phases from up to four learned potentials", "method": {"name": "a look by learned potentials, starting from the crystal as relaxed in r²SCAN", "program": "UPET 0.3.1; MACE 0.3.16; ASE 3.30", "run_in": "the learned potential PET-OMATPES", "as_run": ["Learned potentials relaxed the crystal again, with its symmetry kept, so the structure and all values here come from their relaxations and not from DFT's. They give no moments and no gap. This is PET-OMATPES's structure."], "in_general": "Up to four learned potentials, and not DFT, relax the crystal, its elements and its likeliest competing phases: PET-MAD 1.6 and PET-OMATPES, which learned r²SCAN, and PET-OMat and MACE-MPA-0, which learned PBE. The first that suits it gives the values. None has dispersion or tells magnetic orders apart. For nine in ten dense, nonmagnetic crystals, volume was within 1% of r²SCAN's, and energy above competing phases within 25 meV per atom. ASE relaxes each structure, and our own scripts compare their energies. A gas is taken as a solid, with a fixed correction to r²SCAN's gas in the potentials that learned that functional."}, "notes": ["potential | learned from | space group | volume (Å³ per atom) | formation energy (eV per atom) | height above the lowest mixture (meV per atom)", "Fixed settings of the potentials' relaxations of a crystal and its competing phases, unless a run says otherwise: BFGS moves the atoms and the cell together, in steps of up to 0.15 Å, until the forces are under 0.003 eV/Å or ten energies in a row lie within 0.04 meV per atom. It stops after 300 steps, or fewer in a cell of over 20 atoms, and has then settled only if its energy moved by under 2 meV per atom in the last fifth of those steps."], "caution": "Some of these results are doubtful; see the notes after them.", "structure": {"cell": {"a": 5.905}, "sites": [["Ti", "4a", 0, 0, 0], ["Ni", "4c", 0.25, 0.25, 0.25], ["Sn", "4b", 0.5, 0.5, 0.5]], "relaxed_in": "r²SCAN", "starting_structure": "a calculated one from the Materials Project"}, "values": {"volume_in_a_learned_potential_at_its_own_relaxed_structure_in_Å³_per_atom": 17.17, "formation_energy_in_a_learned_potential_at_its_own_relaxed_structures_in_eV_per_atom": -0.576, "energy_above_competing_phases_in_a_learned_potential_at_its_own_relaxed_structures_in_meV_per_atom": -135}, "notes_on_the_results": {"notes": ["Learned potentials relaxed the crystal again, with its symmetry kept, so the structure and all values here come from their relaxations and not from DFT's. They give no moments and no gap. This is PET-OMATPES's structure.", "Relaxed TiNiSn: space group F-43m, 3 atoms in the primitive cell, 17.17 Å³ per atom, 7.26 g/cm³", "{\"group\": \"F-43m\", \"cell\": {\"a\": 5.906}, \"sites\": [[\"Ti\", \"4a\", 0, 0, 0], [\"Ni\", \"4c\", 0.25, 0.25, 0.25], [\"Sn\", \"4b\", 0.5, 0.5, 0.5]]}", "Neighbours: Ti has 4 Ni at 2.56 Å and 6 Sn at 2.95 Å. Ni has 4 Sn at 2.56 Å and 4 Ti at 2.56 Å. Sn has 4 Ni at 2.56 Å and 6 Ti at 2.95 Å.", "PET-OMATPES | r²SCAN | F-43m | 17.17 | −0.576 | −135", "PET-OMat | PBE | F-43m | 17.51 | −0.536 | −105", "MACE-MPA-0 | PBE | F-43m | 17.54 | −0.521 | −83", "Each potential's energies are on its own scale. It relaxed the elements too, and the listed phases that were likeliest to compete: 13 compounds of other formulas. In PET-OMATPES the energy above these competing phases is −135 meV per atom, which is the height above the mixture.", "PET-MAD is left out, since it learned from calculations without spin. Given the above, the following numbers count as no result, and can be far off. PET-MAD gave a volume of 17.20 Å³ per atom, a formation energy of −0.622 eV per atom and a height of −139 meV per atom above the lowest mixture.", "In PET-OMATPES, PET-OMat and PET-MAD, the lowest mixture is 78% Ti₂Ni₃Sn₂ (structure by analogy, space group R3m), 15% Ti₆Sn₅ (from the Materials Project, space group P6_3/mmc) and 7% Ti₂Sn₃ (from the Materials Project, space group Cmce), by atoms. In MACE-MPA-0, it is 78% Ti₂Ni₃Sn₂ (structure by analogy, space group R3m), 17% Ti₆Sn₅ (from the Materials Project, space group P6_3/mmc) and 5% TiSn₂ (from Alexandria, space group Fddd), by atoms.", "Relaxing the crystal took 2 steps in PET-OMATPES (from PET-OMat's result), 2 steps in PET-OMat and 3 steps in MACE-MPA-0."]}, "run_times": {"this_calculation": ["The learned potentials MACE-MPA-0, PET-MAD, PET-OMat and PET-OMATPES, relaxation in each, 19 runs: from 17 s (3 atoms) to 41 s (2 atoms) on 4 vCPUs (AMD EPYC), summing to 7.6 min."]}}